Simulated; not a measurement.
{"formula": "Li2Pb3Cl8", "space_group": "C2/m", "property": "relaxed structure and formation energy", "method": {"name": "r²SCAN+rVV10", "program": "dft"}, "notes": ["A learned potential took the relaxation's first steps, and DFT finished it. No distortion of lower symmetry was looked for, except any that an order of spins or orbitals brings, so the crystal may be unstable against one.", "The values with spin–orbit coupling rest on a further run, with no atom moved. All the others leave it out. In our tests on four compounds of Pb, formation energies lay 0.12 eV per atom below measured enthalpies on average without the coupling, and 0.03 below with it.", "The hull is built from a list of measured and predicted phases of these elements, in the same method. Most of those were relaxed by a learned potential and then loosely by DFT, which in a few left the potential's cell as it was.", "Without spin–orbit coupling, which lowers free atoms of Tl, Pb, Bi and Po, the cohesive energy is too high.", "A label such as Pb1 counts that element's sites, in the structure's order.", "The formation energy is relative to bcc Li, fcc Pb and Cl₂ molecules.", "Our list of phases has no other structure of this formula, so none was compared.", "Without spin–orbit coupling, the gap in r²SCAN+rVV10 of a halide of Tl or Pb is typically about 10% too narrow.", "With spin–orbit coupling a gap in r²SCAN+rVV10 is usually too narrow, so it needn't be nearer the real one than the gap without."], "values": {"formation_energy_eV_per_atom": -1.582, "energy_above_hull_meV_per_atom": 86, "cohesive_energy_eV_per_atom": 3.35, "band_gap_eV": 3.73, "gap_is_direct": true, "least_direct_gap_eV": 3.73, "density_g_per_cm3": 4.23, "volume_Å3_per_atom": 27.77, "magnetic_order": "none", "formation_energy_with_spin_orbit_eV_per_atom": -1.509, "band_gap_with_spin_orbit_eV": 3.21, "least_direct_gap_with_spin_orbit_eV": 3.21, "dimensions_of_bonding": 3, "is_polar": false, "nearest_neighbours_Å": {"Li–Cl": 2.37, "Pb–Cl": 2.84}, "neighbours": {"Li": "4 Cl (2 at 2.37, 1 at 2.40 and 1 at 2.41 Å) [LiCl₄, with angles of 99, 100, 116 and 120°]", "Pb1": "6 Cl at 2.90 Å [PbCl₆ octahedron, angles 81 to 99°]", "Pb2": "6 Cl (2 at 2.84, 2 at 2.88 and 2 at 2.97 Å) [PbCl₆ octahedron, angles 80 to 97°]", "Cl1": "1 Li at 2.41 Å and 3 Pb (1 at 2.90 and 2 at 2.97 Å)", "Cl2": "1 Li at 2.40 Å and 2 Pb at 2.84 Å", "Cl3": "1 Li at 2.37 Å and 2 Pb at 2.88 and 2.90 Å"}, "shortest_distances_of_other_pairs_Å": {"Li–Li": 3.85, "Pb–Pb": 3.96}, "lowest_mixture_of_other_formulas": [{"formula": "PbCl2", "space_group": "Pnma", "share_of_atoms": 0.692, "formation_energy_eV_per_atom": -1.464, "structure_is_from": "the Materials Project"}, {"formula": "LiCl", "space_group": "Fm-3m", "share_of_atoms": 0.308, "formation_energy_eV_per_atom": -2.126, "structure_is_from": "the Materials Project"}], "energy_above_that_mixture_meV_per_atom": 86}, "structure": {"cell": {"a": 12.673, "b": 8.515, "c": 7.233, "beta": 112.32}, "sites": [["Li", "4i", 0.336, 0, 0.8843], ["Pb", "2a", 0, 0, 0], ["Pb", "4h", 0, 0.2672, 0.5], ["Cl", "4i", 0.1302, 0, 0.7451], ["Cl", "4i", 0.3662, 0, 0.233], ["Cl", "8j", 0.1277, 0.2586, 0.2448]], "relaxed_in": "r²SCAN+rVV10", "before_relaxation": {"source": "a calculated one from the Alexandria database", "space_group": "C2/m", "cell": {"a": 13.219, "b": 8.576, "c": 7.311, "beta": 111.63}, "sites": [["Li", "4i", 0.3326, 0, 0.8813], ["Pb", "2a", 0, 0, 0], ["Pb", "4h", 0, 0.266, 0.5], ["Cl", "4i", 0.13, 0, 0.7482], ["Cl", "4i", 0.3721, 0, 0.2384], ["Cl", "8j", 0.1234, 0.2584, 0.2431]]}}, "notes_on_the_results": {"notes": ["Through its 4 Cl, Li shares corners with 9 Pb. Through its 6 Cl, each Pb shares edges with 4 Pb, and corners with 6 Li.", "The relaxed crystal is itself among the listed phases, one from Alexandria.", "No moments survive from a start with parallel spins.", "The band gap is direct, at the zone-boundary point k = (1, 0, 0). Here k is in the reciprocal axes of the conventional cell."], "on_the_method": {"known_error": "On compounds with a large volume per atom in our tests, it missed measured formation enthalpies by 0.06 eV per atom and volumes by 1.7% on average. Its competing phases and elements may have used any of our builds. Put on one zero, their energies agreed within 0.13 meV per atom in nine of ten, but about one magnetic run in fifty ended in another state."}}, "run_times": {"relaxation_and_ground_state": ["The learned potential PET-MAD, first guess at the structure, which DFT may not use (13 atoms): 15 s on 4 vCPUs (AMD EPYC).", "r²SCAN+rVV10 single point, 3 runs (13 atoms): from 9 s (24 k-points) to 21 s (30 k-points, spin-polarised) on 4 vCPUs (Intel Xeon 6975P-C), summing to 46 s.", "r²SCAN+rVV10 relaxation (13 atoms, 30 k-points, 6 steps): 5 s on 16 vCPUs (Intel Xeon 6975P-C).", "r²SCAN+rVV10 single point with band energies, 2 runs (13 atoms, 30 k-points): 7 s (bands at 18 k-points) and 19 s (bands at 76 k-points) on 4 vCPUs.", "r²SCAN+rVV10+SOC single point with band energies (13 atoms, 24 k-points, bands at 10 k-points): 21 s on 4 vCPUs (Intel Xeon 6975P-C).", "r²SCAN+rVV10+SOC single point with band energies (13 atoms, 24 k-points, with a search for the band edges over many further k-points): 13 s on 16 vCPUs (AMD EPYC).", "Together these used 12 vCPU-minutes."]}}